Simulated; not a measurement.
{"formula": "HoB2", "space_group": "P6/mmm", "property": "relaxed structure and ground state", "method": {"name": "r²SCAN+rVV10", "program": "our DFT code", "in_general": "The crystal is relaxed with density functional theory in our DFT code, a plane-wave PAW code, using r²SCAN+rVV10, with spin. That is r²SCAN, a meta-GGA functional, with the nonlocal rVV10 term for dispersion forces. DFT starts from a learned potential's guess (PET-MAD or PET-OMat) where that lies near the starting structure, and from the starting structure too where the guess goes far. A few collinear magnetic orders are tried wherever a moment survives, and the relaxation keeps the starting symmetry unless such an order lowers it. All this is at 0 K, for perfectly ordered crystals, without zero-point energy, spin–orbit coupling or a Hubbard U.", "caveats": ["Holding 4f in the core leaves false steps in formation energy. Beyond La's own error against measurement, our sesquioxides in plain r²SCAN are bound too weakly by 0.4 eV for each Pr, 0.25 for Nd and 0.1 for Sm, and too strongly by up to 0.1 for Tb to Er and 0.2 for Tm.", "The steps are smaller in alloys. The energy above competing phases mostly cancels these steps. A frozen 4f shell overstates the lanthanides' contraction. In our r²SCAN tests against measured cells, insulators' volumes were typically 2% too large with Pr or Nd and 1 to 2% too small with Dy to Tm, against 0.5% too large with Y, La or Lu.", "Our PAW files hold the 4f electrons of Ho in the core, as those of a trivalent ion, so its 4f moments and levels are left out unless a method treats that shell by name."]}, "notes": ["Ho is calculated as trivalent, with its 4f electrons held in the core, so their moment and levels are left out. Its PAW file is pslibrary's, regenerated by Quantum ESPRESSO 7.5's atomic code with an added f projector that was set by agreement with VASP.", "Holding 4f in the core leaves false steps in formation energy. Beyond La's own error against measurement, our sesquioxides in plain r²SCAN are bound too weakly by 0.4 eV for each Pr, 0.25 for Nd and 0.1 for Sm, and too strongly by up to 0.1 for Tb to Er and 0.2 for Tm. Gd's and Lu's, with 4f in the valence, are 0.15 and 0.2 too weak on that scale. The steps are smaller in alloys. The energy above competing phases mostly cancels these steps. A frozen 4f shell overstates the lanthanides' contraction. In our r²SCAN tests against measured cells, insulators' volumes were typically 2% too large with Pr or Nd and 1 to 2% too small with Dy to Tm, against 0.5% too large with Y, La or Lu."], "values": {"volume_Å3_per_atom": 11.81, "density_g_per_cm3": 8.75, "band_gap_eV": 0.0, "magnetic_order_without_4f_moments": "none"}, "structure": {"cell": {"a": 3.272, "c": 3.819}, "sites": [["Ho", "1a", 0, 0, 0], ["B", "2d", "1/3", "2/3", 0.5]], "relaxed_in": "r²SCAN+rVV10", "starting_structure": "a measured one from the Crystallography Open Database", "before_relaxation": {"space_group": "P6/mmm", "cell": {"a": 3.281, "c": 3.813}, "sites": [["Ho", "1a", 0, 0, 0], ["B", "2d", "1/3", "2/3", 0.5]]}}, "measured": ["Measured at an unlisted temperature: a = 3.281 Å and c = 3.813 Å (Institute of Physics, Conference Series 37, 255, 1978; COD 1510717). The relaxed volume is 0.4% smaller."], "notes_on_the_results": {"notes": ["Relaxed HoB₂: space group P6/mmm, 3 atoms in the primitive cell, 11.81 Å³ per atom, 8.75 g/cm³", "Neighbours: Ho has 12 B at 2.69 Å and 6 Ho at 3.27 Å. B has 3 B at 1.89 Å and 6 Ho at 2.69 Å.", "Formation energy: −0.716 eV per atom, from hcp Ho (space group P6_3/mmc) and α-rhombohedral B (space group R-3m).", "Magnetism: no moments. No lower state came from starting with parallel spins. Ho's 4f moment is left out, since its 4f electrons are held in the core.", "Band gap (r²SCAN+rVV10): none, so it is a metal. The density of states at the Fermi level, averaged over about 0.1 eV, is 0.28 per eV per atom."]}, "run_times": {"this_calculation": ["Our DFT code, r²SCAN+rVV10 single point, 4 runs (3 atoms): from 3 s (294 k-points, spin-polarised) to 3 s (1,089 k-points, spin-polarised, light settings) on 4 vCPUs (AMD EPYC), summing to 12 s.", "Our DFT code, r²SCAN+rVV10 relaxation (3 atoms, 1,440 k-points, 5 steps): 4 s on 4 vCPUs (AMD EPYC).", "Our DFT code, r²SCAN+rVV10 relaxation (3 atoms, 6,800 k-points, 6 steps): 7 s on 16 vCPUs (Intel Xeon).", "Our DFT code, r²SCAN+rVV10 single point with band energies (3 atoms, 1,440 k-points, bands at 414 k-points): 3 s on 4 vCPUs (AMD EPYC).", "Together these used 3.1 vCPU-minutes."]}}